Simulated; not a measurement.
{"formula": "BaPdGe3", "space_group": "I4mm", "property": "vacancy", "of": {"defect": "Ba vacancy", "charge": 0}, "method": {"name": "r²SCAN supercell, relaxed in a fixed cell", "program": "dft", "known_error": "In 25 pure metals the vacancy's energy was 0.3 eV from the measured one on average and up to 1.1 eV off; no alloy or metallic compound was checked, and of magnetic compounds only two oxides, whose O vacancies were 0.3 and 0.9 eV too high."}, "notes": ["It is in a supercell of 50 atoms that repeats every 10.2 Å.", "In the compound the chemical potential of Ba is at most its element's, and wherever it is lower, the vacancy costs less by as much."], "values": {"formation_energy_with_its_atom_put_in_its_element_eV": 3.81, "the_same_with_no_atom_moved_eV": 4.02, "element_as": "bcc Ba (space group Im-3m)", "change_of_net_moment_muB": 0.0}, "structure": {"cell": {"a": 4.574, "c": 10.424}, "sites": [["Ba", "2a", 0, 0, 0], ["Pd", "2a", 0, 0, 0.3529], ["Ge", "2a", 0, 0, 0.6038], ["Ge", "4b", 0, 0.5, 0.2465]], "relaxed_in": "r²SCAN", "starting_structure": "a calculated one from the Materials Project"}, "ground_state": {"method": "r²SCAN", "program": "dft", "energy_above_hull_meV_per_atom": 0, "magnetic_order": "none"}, "notes_on_the_results": {"notes": ["Relaxing moves the nearest atoms: 12 Ge by 0.10 Å inwards on average; 5 Pd by 0.02 Å outwards on average.", "A learned potential (PET-OMat) gave DFT its first guess, and found no other low minimum by pushing the atoms around this vacancy."]}, "run_times": {"this_property": ["The learned potential PET-OMat, relaxations of a supercell with a vacancy (49 atoms, 1 defect position): 21 s on 16 vCPUs (AMD EPYC).", "r²SCAN relaxation in a fixed cell, 2 runs (3×3×3 k-mesh, 4 steps): 2.1 min (49 atoms) and 2.5 min (50 atoms) on 16 vCPUs (Intel Xeon).", "r²SCAN single point, 5 runs: from 40 s (5 atoms, 1,500 k-points) to 6.9 min (49 atoms, 150 k-points) on 16 vCPUs (Intel Xeon), summing to 16 min.", "r²SCAN single point (5 atoms, 270 k-points): 25 s on 4 vCPUs (Intel Xeon).", "Together these used 5.5 vCPU-hours.", "Its runs, timed or not, include those on the perfect crystal, but not any shared ones behind its element's energy."]}}